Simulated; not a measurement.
{"formula": "C19H12ClF3O3", "space_group": "P-1", "property": "refractive index and optical absorption", "method": {"name": "r²SCAN+rVV10 by independent particles, moved to HSE06's gap, without excitons, local fields, phonons or spin–orbit coupling", "program": "dft", "known_error": "In our tests on three crystals of molecules or rare-gas atoms the refractive index was 6 to 9% too high, partly because their relaxed cells are denser than the measured ones."}, "notes": ["Local fields, which are strong in a molecule or a molecular ion, would lower the index most along its bonds, and can halve the birefringence, though they hardly changed a carbonate's.", "The onsets rest on HSE06's gap, which is too narrow in such crystals, and leave out excitons, which lower a real edge and so take back much of that error, or reverse it. In our two tests, that gap lay 0.3 and 0.4 eV above the measured edge of absorption.", "Coordinates of k are in the reciprocal axes of the conventional cell.", "The remaining notes are on the crystal's structure and ground state.", "In a crystal of molecules, the gap in r²SCAN+rVV10 was typically 35 to 45% narrower than by G₀W₀ in our tests."], "values": {"refractive_index_at_long_wavelengths": 1.83, "electronic_permittivity": 3.35, "refractive_index_at_589_nm": 1.95, "refractive_index_at_589_nm_by_polarisation": {"at 36° from a": 1.53, "at 33° from b": 1.92, "at 30° from c": 2.31}, "birefringence_at_long_wavelengths": 0.597, "birefringence_at_589_nm": 0.778, "abbe_number": 6.4, "onset_of_direct_absorption_at_1_per_μm_eV": 2.92, "onset_above_band_gap_eV": 0.06, "onset_of_direct_absorption_at_10_per_μm_eV": 2.93, "direct_absorption_at_589_nm_per_μm": 0, "efficiency_of_an_ideal_solar_cell_0.5_μm_thick_by_direct_absorption_percent": 5.5}, "structure": {"cell": {"a": 7.941, "b": 9.191, "c": 12.078, "alpha": 89.63, "beta": 112.01, "gamma": 105.02}, "sites": [["C", "2i", 0.0918, 0.2152, 0.233], ["C", "2i", 0.1187, 0.1995, 0.1428], ["C", "2i", 0.1488, 0.6425, 0.3421], ["C", "2i", 0.1518, 0.1779, 0.0346], ["C", "2i", 0.1751, 0.6382, 0.2353], ["C", "2i", 0.1795, 0.7865, 0.5268], ["C", "2i", 0.2009, 0.7804, 0.4093], ["C", "2i", 0.2381, 0.2069, 0.8313], ["C", "2i", 0.2514, 0.3346, 0.8991], ["C", "2i", 0.2549, 0.7713, 0.1951], ["C", "2i", 0.2671, 0.6298, 0.0239], ["C", "2i", 0.2792, 0.9145, 0.3703], ["C", "2i", 0.2762, 0.2214, 0.7281], ["C", "2i", 0.2916, 0.7711, 0.0829], ["C", "2i", 0.3046, 0.4814, 0.8635], ["C", "2i", 0.3058, 0.9093, 0.2637], ["C", "2i", 0.3162, 0.6217, 0.9265], ["C", "2i", 0.3296, 0.3648, 0.6935], ["C", "2i", 0.3456, 0.4929, 0.7601], ["H", "2i", 0.0206, 0.1148, 0.9617], ["H", "2i", 0.0688, 0.2284, 0.3134], ["H", "2i", 0.0881, 0.539, 0.3731], ["H", "2i", 0.132, 0.5294, 0.1842], ["H", "2i", 0.1992, 0.0948, 0.8584], ["H", "2i", 0.2196, 0.527, 0.0588], ["H", "2i", 0.2573, 0.115, 0.0505], ["H", "2i", 0.2651, 0.122, 0.6755], ["H", "2i", 0.3192, 0.0221, 0.423], ["H", "2i", 0.3683, 1.0118, 0.2326], ["H", "2i", 0.3796, 0.8335, 0.9364], ["H", "2i", 0.3882, 0.6039, 0.7325], ["O", "2i", 0.2164, 0.3249, 0.0003], ["O", "2i", 0.3481, 0.8955, 0.0454], ["O", "2i", 0.3799, 0.748, 0.8833], ["Cl", "2i", 0.3769, 0.3833, 0.5641], ["F", "2i", 0.0831, 0.653, 0.5475], ["F", "2i", 0.0884, 0.8891, 0.5351], ["F", "2i", 0.3491, 0.8274, 0.62]], "relaxed_in": "r²SCAN+rVV10", "starting_structure": "a measured one from the Crystallography Open Database"}, "ground_state": {"method": "r²SCAN+rVV10", "program": "dft", "energy_above_hull_meV_per_atom": 324, "magnetic_order": "none"}, "notes_on_the_results": {"notes": ["Every transition is moved up by 0.67 eV, which makes the least direct gap 2.92 eV, as in HSE06. The band gap in HSE06 is 2.86 eV, and without phonons nothing is absorbed between the two.", "The transition across r²SCAN+rVV10's least direct gap, at a point near k = (0.33, 0, −0.23), is weak: its Kane energy 2|p|²/m is 0.50 eV, as a mean over polarisations. The first transition at that point whose mean Kane energy is 1 eV or more lies 2.17 eV higher. But absorption is strong just above that gap, so the transition across the least direct gap doesn't describe the edge.", "Some polarisation reaches 1 per μm at 2.92 eV, and each has done so by 3.62 eV. But they don't all reach it at once until 4.25 eV.", "Up to 10 eV, the mean ε₂, smoothed by 0.1 eV, has 6 peaks, of which the lowest in energy and the most prominent are 2.4 at 3.2 eV, 1.8 at 4.7 eV, 2.5 at 5.3 eV and 2.2 at 6.1 eV.", "Sunlight (AM1.5G) offers 2.7 mA/cm² above the band gap of 2.86 eV, of which a film 500 nm thick on a mirror, with no reflection at its front, absorbs 2.3 by direct transitions. With only the radiative loss of a perfect absorber with that gap, a film's efficiency would be 5.5%.", "The remaining notes are on the crystal's structure and ground state.", "Its volume ends 8% smaller than in the measured structure from which it began. The calculation leaves out thermal and zero-point expansion."]}, "run_times": {"this_property": ["HSE06 single point with band energies (76 atoms, 12 k-points, bands at 7 k-points): 26 s on 32 vCPUs (AMD EPYC).", "r²SCAN+rVV10 single point with independent-particle optics (76 atoms, 24 k-points, 321 bands, k·p interpolation between the k-points): 52 s on 16 vCPUs (Intel Xeon).", "r²SCAN+rVV10 single point with independent-particle optics (76 atoms, 24 k-points, 1 k-point for the optics, 99 empty bands): 47 s on 16 vCPUs (Intel Xeon).", "Together these used 40 vCPU-minutes."]}}